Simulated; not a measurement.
{"formula": "EuCoSiN", "space_group": "P4/nmm", "property": "Bader charges", "method": {"name": "r²SCAN, with Bader's analysis of the density", "program": "our DFT code", "known_error": "In our tests on over 100 crystals, our DFT code's and VASP's mean charges of an element differed by 0.01 e in the median, and by about 0.3 e at most, in perchlorates, where our DFT code's match a calculation with all the electrons."}, "notes": ["A Bader charge is not an oxidation state: in a salt it's usually smaller, and in an alloy it also counts how the atoms share the space.", "Our own script averages the atoms' charges, and gives any maximum of the density on a bond between two like atoms of a non-metal or metalloid to those atoms.", "Electrons between the atoms, as in an electride, count as an atom's unless the density has a maximum there.", "The remaining notes are on the crystal's structure and ground state.", "r²SCAN can make the volume of a compound of divalent Eu 5% too small. It also binds trivalent Eu too weakly, by about 0.6 eV for each Eu atom beyond its usual error, in our test against measurement.", "r²SCAN can choose the wrong magnetic order in a metal."], "caution": "The crystal's structure or ground state is in some doubt; see the notes after the results.", "values": {"mean_charges_e": {"Eu": 1.59, "Co": -0.63, "Si": 1.09, "N": -2.04}, "mean_basin_volumes_Å3": {"Eu": 16.9, "Co": 14.2, "Si": 10.4, "N": 15.8}}, "structure": {"origin_choice": 2, "cell": {"a": 3.728, "c": 8.262}, "sites": [["Eu", "2c", 0.25, 0.25, 0.3462], ["Co", "2a", 0.75, 0.25, 0], ["Si", "2c", 0.25, 0.25, 0.8508], ["N", "2c", 0.25, 0.25, 0.6406]], "relaxed_in": "r²SCAN", "starting_structure": "a guess, made by putting other elements into another crystal's structure, and relaxing or resizing it with learned potentials"}, "ground_state": {"method": "r²SCAN", "program": "our DFT code", "energy_above_hull_meV_per_atom": 0, "magnetic_order": "antiferromagnetic"}, "notes_on_the_results": {"notes": ["The remaining notes are on the crystal's structure and ground state.", "r²SCAN puts europium's filled 4f states too high, which often closes a gap. In that functional the crystal's electrons nearly fill whole bands, so the real one may well be a semiconductor."]}, "run_times": {"this_property": ["Our DFT code, r²SCAN single point with Bader charges (16 atoms, 392 k-points, spin-polarised): 34 s on 16 vCPUs (AMD EPYC)."]}}